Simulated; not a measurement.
{"formula": "Ge3Te2Se", "space_group": "Pmmn", "property": "Seebeck coefficient against doping and temperature", "of": {"carriers": "electrons"}, "method": {"name": "Boltzmann equation at a constant relaxation time, on r²SCAN's bands with spin–orbit coupling and without rVV10", "program": "The DFT code and BoltzTraP2 26.3.1", "known_error": "In our tests on 18 doped crystals with gaps under 1 eV in r²SCAN, it missed 76 measured coefficients by 24 μV/K in the median, and nine in ten by under 100."}, "notes": ["BoltzTraP2 interpolated the bands from 680 k-points that symmetry leaves distinct, and misses further points near the edges by about 11 meV.", "The undoped values hang on the gap, and the coefficient above all on the assumption that electrons and holes have the same relaxation time. At 300 K they hold only for a perfect crystal, since a real one's defects can outnumber so few carriers.", "Each mass is that of one parabolic band with as many electrons and the same conductivity or Seebeck coefficient. Those are of the electrons alone, and count the undoped crystal's own among them.", "The values without an axis are for grains of all orientations side by side.", "While one sign of carrier conducts, the coefficient depends on how the relaxation time changes with energy, and not on its length. The second set of values has scattering in proportion to the density of states, which in doped crystals missed measurements by more, nearly always falling short, and sometimes had the wrong sign.", "Doping only moves the Fermi level in the static crystal's bands, which is crude at 10²¹ per cm³. Phonon drag and polarons are left out, and whether the crystal can be so doped or so heated isn't calculated."], "caution": "Some of these results are doubtful; see the notes after them.", "values": {"net_doping_per_cm3": [1e+18, 1e+19, 1e+20, 1e+21], "seebeck_coefficient_microvolt_per_K": {"300 K": [-436, -282, -158, -71], "600 K": [39, -274, -267, -127], "900 K": [57, -10, -280, -168]}, "seebeck_coefficient_with_scattering_by_density_of_states_microvolt_per_K": {"300 K": [-245, -95, -34, -28], "600 K": [190, 17, -97, -56], "900 K": [155, 148, -22, -81]}, "seebeck_coefficient_by_axis_microvolt_per_K": {"a": {"300 K": [-429, -283, -152, -74], "600 K": [146, -175, -264, -130], "900 K": [115, 64, -250, -167]}, "b": {"300 K": [-438, -286, -162, -71], "600 K": [-12, -310, -268, -130], "900 K": [56, -19, -288, -172]}, "c": {"300 K": [-441, -276, -160, -68], "600 K": [-206, -378, -269, -122], "900 K": [-101, -173, -310, -164]}}, "conductivity_over_relaxation_time_1e18_per_ohm_m_s": {"300 K": [0.16, 1.4, 11, 93], "600 K": [1.2, 1.5, 10, 90], "900 K": [5.5, 5.3, 10, 85]}, "conductivity_over_relaxation_time_by_axis_1e18_per_ohm_m_s": {"a": {"300 K": [0.16, 1.5, 12, 94], "600 K": [1.8, 1.8, 11, 92], "900 K": [8.1, 7.4, 11, 87]}, "b": {"300 K": [0.17, 1.5, 13, 100], "600 K": [1.1, 1.5, 11, 98], "900 K": [5.6, 5.4, 11, 95]}, "c": {"300 K": [0.14, 1.2, 9.8, 85], "600 K": [0.59, 1.1, 9.0, 79], "900 K": [2.9, 3.0, 8.6, 73]}}, "undoped_seebeck_coefficient_microvolt_per_K": {"300 K": 84, "600 K": 86, "900 K": 65}, "undoped_seebeck_coefficient_with_scattering_by_density_of_states_microvolt_per_K": {"300 K": 120, "600 K": 201, "900 K": 155}, "undoped_seebeck_coefficient_by_axis_microvolt_per_K": {"a": {"300 K": 276, "600 K": 178, "900 K": 120}, "b": {"300 K": -101, "600 K": 42, "900 K": 64}, "c": {"300 K": -302, "600 K": -156, "900 K": -92}}, "undoped_conductivity_over_relaxation_time_1e18_per_ohm_m_s": {"300 K": 0.035, "600 K": 1.2, "900 K": 5.5}, "undoped_conductivity_over_relaxation_time_by_axis_1e18_per_ohm_m_s": {"a": {"300 K": 0.061, "600 K": 2.0, "900 K": 8.2}, "b": {"300 K": 0.027, "600 K": 1.1, "900 K": 5.6}, "c": {"300 K": 0.017, "600 K": 0.56, "900 K": 2.9}}, "undoped_carriers_of_each_sign_per_cm3": {"300 K": 8.9e+16, "600 K": 3.5e+18, "900 K": 1.9e+19}, "fermi_level_above_the_conduction_band_bottom_eV": {"300 K": [-0.04, 0.02, 0.1, 0.25], "600 K": [-0.13, -0.07, 0.05, 0.23], "900 K": [-0.16, -0.14, -0.02, 0.2]}, "conductivity_mass_in_electron_masses": {"300 K": [0.18, 0.2, 0.25, 0.3], "600 K": [0.26, 0.26, 0.28, 0.31], "900 K": [0.3, 0.3, 0.3, 0.33]}, "seebeck_mass_in_electron_masses": {"300 K": [0.72, 0.88, 1.4, 2.4], "600 K": [1.6, 1.6, 1.8, 2.4], "900 K": [2.1, 2.1, 2.1, 2.4]}, "highest_power_factor_over_relaxation_time_1e10_W_per_m_K2_s": {"300 K": 47, "600 K": 150, "900 K": 240}, "doping_at_that_power_factor_per_cm3": {"300 K": 1e+21, "600 K": 1e+21, "900 K": 1e+21}, "seebeck_coefficient_at_that_power_factor_microvolt_per_K": {"300 K": -71, "600 K": -127, "900 K": -168}, "with_a_coefficient_of_at_least_100_microvolt_per_K": {"highest_power_factor_over_relaxation_time_1e10_W_per_m_K2_s": {"300 K": 41}, "doping_at_that_power_factor_per_cm3": {"300 K": 4e+20}, "seebeck_coefficient_at_that_power_factor_microvolt_per_K": {"300 K": -100}}, "gap_of_these_bands_eV": 0.21}, "structure": {"origin_choice": 2, "cell": {"a": 4.131, "b": 12.363, "c": 5.924}, "sites": [["Ge", "2a", 0.25, 0.25, 0.2022], ["Ge", "4e", 0.25, 0.5897, 0.236], ["Te", "4e", 0.25, 0.5792, 0.7482], ["Se", "2a", 0.25, 0.25, 0.7727]], "relaxed_in": "r²SCAN+rVV10", "starting_structure": "a calculated one from the Alexandria database"}, "ground_state": {"method": "r²SCAN+rVV10", "program": "dft", "energy_above_hull_meV_per_atom": 67, "magnetic_order": "none"}, "notes_on_the_results": {"notes": ["The undoped crystal's own electrons and holes change the coefficient by 10 μV/K or more up to 10¹⁸ per cm³ at 300 K, up to 10¹⁹ at 600 K and up to 10²⁰ at 900 K, and the second set's often at heavier doping and lower temperature too. Those values, of which some even have their sign reversed, hang on the gap, and on giving electrons and holes the same relaxation time. r²SCAN usually makes a gap too narrow. HSE06 gives these bands a gap of 0.45 eV.", "The bands have a gap of 0.21 eV, against a gap of 0.30 eV without spin–orbit coupling.", "Within 0.3 eV of their bottom, the conduction bands have minima at a point near k = (0.48, 0, 0.5) (2 valleys), at a point near k = (0, 0.42, 0.5) (2 valleys, 0.04 eV higher), at a point near k = (0.05, 0.25, 0.45) (4 valleys, 0.09 eV higher), at a point near k = (0.07, 0, 0.42) (4 valleys, 0.14 eV higher) and further off at other points. Here k is in the reciprocal axes of the conventional cell. Valleys with a barrier of under 15 meV between them count as one.", "The highest power factor is sought among the dopings of 10¹⁷ to 10²¹ per cm³ that give the coefficient the carriers' own sign, and leave the Fermi level within 0.5 eV of the gap. At 300, 600 and 900 K it is still rising at one of those limits. At 300 K its coefficient is under 100 μV/K in size, so the carriers' own conduction of heat would leave a poor thermoelectric.", "The remaining notes are on the crystal's structure and ground state.", "Another structure of this formula, one from OQMD in space group P3m1, lies 22 meV per atom below the crystal.", "In r²SCAN+rVV10, a gap as narrow as this crystal's is often half the real one, or less."]}, "run_times": {"this_property": ["r²SCAN single point, 2 runs (12 atoms): 11 s (32 k-points) and 24 s (150 k-points) on 4 vCPUs (AMD EPYC).", "r²SCAN single point with band energies, 2 runs (12 atoms, 72 k-points): 11 s (bands at 67 k-points) and 12 s (bands at 110 k-points) on 16 vCPUs (AMD EPYC).", "r²SCAN single point with band energies, 2 runs (12 atoms, 72 k-points): 22 s (bands at 25 k-points) and 26 s (bands at 45 k-points) on 4 vCPUs (AMD EPYC).", "r²SCAN+SOC single point with band energies, 6 runs (12 atoms, 64 k-points): from 26 s (bands at 36 k-points) to 2.1 min (bands at 163 k-points) on 16 vCPUs, summing to 5.0 min.", "BoltzTraP2, band interpolation and Boltzmann transport (12 atoms, 13 bands, 680 irreducible k-points): 26 s on 4 vCPUs (AMD EPYC).", "BoltzTraP2, band interpolation and search for valleys (12 atoms, 13 bands, 680 irreducible k-points): 21 s on 4 vCPUs (AMD EPYC).", "Together these used 95 vCPU-minutes."]}}